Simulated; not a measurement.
{"formula": "PbMnO(BO3)", "space_group": "Pnma", "property": "magnetic ground state among collinear orders", "method": {"name": "r²SCAN+U (U = 1.7 eV on Mn)", "program": "dft", "known_error": "On oxides and halides with a U in our tests, it told rightly whether a magnet has a net moment or is an antiferromagnet in 158 of 184, missed measured ordered moments by 0.3 μB on average, and gave an order to 10 of 11 that really have none. Its competing phases and elements may have used one too. Put on one zero, their energies agreed within 0.13 meV per atom in nine of ten, but about one magnetic run in fifty ended in another state."}, "notes": ["The moments are spins alone, and a site's is that within a sphere whose radius is about 0.4 of its atom's shortest bond.", "A label such as O1 counts that element's sites, in the structure's order.", "The values with spin–orbit coupling rest on a further run, with no atom moved and the spins started along c. All the others leave it out.", "In our tests on oxides, the gap in r²SCAN with a U missed measured ones by 0.5 eV on average, and was about as often too wide as too narrow."], "caution": "Some of these results are doubtful; see the notes after them.", "structure": {"cell": {"a": 6.81, "b": 5.972, "c": 8.599}, "sites": [["Pb", "4c", 0.0449, 0.25, 0.3523], ["Mn", "4a", 0, 0, 0], ["B", "4c", 0.2937, 0.25, 0.7628], ["O", "4c", 0.2136, 0.25, 0.9072], ["O", "4c", 0.3936, 0.25, 0.3957], ["O", "8d", 0.1631, 0.5484, 0.1889]], "relaxed_in": "r²SCAN+U (U = 1.7 eV on Mn)", "starting_structure": "a measured one from the Crystallography Open Database"}, "values": {"magnetic_order": "ferromagnetic", "kind_of_order_is_decided_in_this_method": true, "net_moment_μB_per_formula_unit": 4.0, "magnetisation_T": 0.53, "site_moments_μB": {"Mn": 3.33, "O1": 0.06, "O2": -0.03}, "with_spin_orbit": {"sizes_of_spin_moments_μB": {"Mn": 3.33}, "net_spin_moment_μB_per_formula_unit": 4.0}, "without_it_on_the_same_k_points": {"sizes_of_spin_moments_μB": {"Mn": 3.33}, "net_spin_moment_μB_per_formula_unit": 4.0}, "list_of_orders": [{"order": "parallel spins", "energy_meV_per_magnetic_atom": 0}, {"order": "spins opposed in none of the Mn–Mn pairs at 2.99 Å, half at 5.48 Å and none at 6.81 Å", "energy_meV_per_magnetic_atom": 3.8}, {"order": "spins opposed in none of the Mn–Mn pairs at 2.99 Å, half at 5.48 Å and all at 6.81 Å", "energy_meV_per_magnetic_atom": 3.9}, {"order": "spins opposed in none of the Mn–Mn pairs at 2.99 Å, all at 5.48 Å and none at 6.81 Å", "energy_meV_per_magnetic_atom": 7.5}, {"order": "spins opposed in all of the Mn–Mn pairs at 2.99 Å, all at 5.48 Å and none at 6.81 Å", "energy_meV_per_magnetic_atom": 26}]}, "ground_state": {"method": "r²SCAN+U", "program": "dft", "energy_above_hull_meV_per_atom": 0}, "notes_on_the_results": {"notes": ["By their coarse meshes of k-points, the list's energies can be several meV off.", "This is the lowest state found from 14 collinear starts. The list's distances and energies, per Mn, are from rougher runs with fewer k-points, on the structure relaxed from parallel spins. With the full k-points, and relaxed only where that promised a gain, the best other state lies 3.9 meV per Mn higher. The gap depends on the magnetic order: on the k-points of the final runs in r²SCAN+U, an order with opposed spins at +3.9 meV per Mn has a gap about 0.4 eV wider than the given order's. The list leaves out further states, from +13.8 up.", "The electrons with a U may settle in several states, and this is the lowest that a search found in this cell."]}}